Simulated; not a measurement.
{"formula": "Na4HgTl3", "space_group": "P-4m2", "property": "Bader charges", "method": {"name": "r²SCAN, with Bader's analysis of the density", "program": "our DFT code", "known_error": "In our tests on over 100 crystals, our DFT code's and VASP's mean charges of an element differed by 0.01 e in the median, and by about 0.3 e at most, in perchlorates, where our DFT code's match a calculation with all the electrons."}, "notes": ["Sites are numbered by element in the order of the structure's list, and are given only where an element's atoms differ by 0.05 e or more.", "A Bader charge is not an oxidation state: in a salt it's usually smaller, and in an alloy it also counts how the atoms share the space.", "Our own script averages the atoms' charges, and gives any maximum of the density on a bond between two like atoms of a non-metal or metalloid to those atoms.", "Electrons between the atoms, as in an electride, count as an atom's unless the density has a maximum there.", "The values leave out spin–orbit coupling."], "structure": {"cell": {"a": 5.209, "c": 7.513}, "sites": [["Na", "1a", 0, 0, 0], ["Na", "1c", 0.5, 0.5, 0.5], ["Na", "2g", 0, 0.5, 0.2416], ["Hg", "1b", 0.5, 0.5, 0], ["Tl", "1d", 0, 0, 0.5], ["Tl", "2g", 0, 0.5, 0.7538]], "relaxed_in": "r²SCAN", "starting_structure": "a calculated one from the Open Quantum Materials Database"}, "values": {"mean_charges_e": {"Na": 0.77, "Hg": -0.91, "Tl": -0.73}, "charges_of_unlike_sites_e": {"Tl1": -0.79, "Tl2": -0.7}, "mean_basin_volumes_Å3": {"Na": 10.8, "Hg": 39.2, "Tl": 40.5}}, "ground_state": {"method": "r²SCAN", "program": "our DFT code", "energy_above_hull_meV_per_atom": 0, "magnetic_order": "none"}, "notes_on_the_results": {"notes": ["The remaining notes are on the crystal's structure and ground state.", "Spin–orbit coupling takes the ground state's density of states at the Fermi level from 0.23 to 0.28 per eV per atom."]}, "run_times": {"this_property": ["Our DFT code, r²SCAN single point with Bader charges (8 atoms, 490 k-points): 22 s on 4 vCPUs (Intel Xeon)."]}}